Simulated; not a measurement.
{"formula": "VMoO2", "space_group": "Pc", "property": "effective masses", "method": {"name": "r²SCAN+U without spin–orbit coupling or phonons, as the bare bands' conductivity masses, averaged over each edge's carriers at 300 K", "program": "Our DFT code and BoltzTraP2 26.3.1", "known_error": "We have no test on magnets, whose masses depend strongly on the functional and the U."}, "notes": ["A carrier's mass is the harmonic mean over directions.", "The distance to the next band is the least at one k-point, among the states within 0.1 eV of the edge.", "The moments are held in their order, which a real crystal may have lost at 300 K. Another order, even of nearly the same energy, can halve or double a heavy mass.", "Values are capped at 50 mₑ. A heavier mass is only rough, and the interpolation's noise can make it far too light.", "These masses can depend strongly on the U, and with the same U two codes differed by a quarter in one of our tests. Real carriers in such a crystal may hop as small polarons, which are left out.", "The remaining notes are on the crystal's structure and ground state.", "The gap in r²SCAN+U may be too narrow, but a U on Mo or W can also open a gap in a crystal that is really a metal.", "r²SCAN+U can choose the wrong magnetic order, or give one to a crystal that really has none.", "In r²SCAN+U, our DFT code puts Mo₂O₃, of which our lists have no measured sample, 0.2 eV per Mo below a mixture of Mo and MoO₂, while VASP, whose U acts on differently defined d orbitals, puts it 0.1 above. So the energy of a reaction in which trivalent Mo changes its valence is unsure by a few tenths of an eV per Mo, which can bear on the energy above the hull.", "With a U, an order of the d orbitals can distort a crystal far more than it really does."], "caution": "Some of these results are doubtful; see the notes after them.", "values": {"electron_mass_mₑ": 0.15, "electron_masses_by_direction_mₑ": {"along c": 0.064, "along b": 0.21, "normal to the bc plane": "over 50"}, "electron_density_of_states_mass_mₑ": 1.2, "effective_density_of_conduction_states_at_300_K_per_cm3": 3.3e+19, "distance_to_the_next_conduction_band_of_its_spin_eV": 0.74, "hole_mass_mₑ": 0.73, "hole_masses_by_direction_mₑ": {"at 2° from c": 0.29, "along b": 2.4, "at 2° from the normal to the bc plane": 6.0}, "hole_density_of_states_mass_mₑ": 2.6, "effective_density_of_valence_states_at_300_K_per_cm3": 1.1e+20, "distance_to_the_next_valence_band_of_its_spin_eV": 0.17}, "structure": {"cell": {"a": 6.547, "b": 3.053, "c": 5.258, "beta": 106.36}, "sites": [["V", "2a", 0, 0.2474, 0], ["Mo", "2a", 0.4992, 0.2992, 0.5022], ["O", "2a", 0.162, 0.2367, 0.3845], ["O", "2a", 0.837, 0.2738, 0.6134]], "relaxed_in": "r²SCAN+U (U = 1 eV on V and 2.7 eV on Mo)", "starting_structure": "a calculated one from the Alexandria database"}, "ground_state": {"method": "r²SCAN+U", "program": "our DFT code", "energy_above_hull_meV_per_atom": 243, "magnetic_order": "antiferromagnetic"}, "notes_on_the_results": {"notes": ["Electrons: 0.064 mₑ along c, 0.21 along b and 58 normal to the bc plane, with a harmonic mean of 0.15. Their density-of-states mass, with all bands and valleys, is 1.21 mₑ. At the edge's own wavevector, the next band of its spin lies 0.94 eV higher. Among the states within 0.1 eV of the edge, that vertical distance falls to about 0.74 eV.", "HSE06 leaves no gap, so the real crystal may be a semimetal without these band edges.", "The magnetic cell is twice as large as the crystal's primitive cell. That folds the bands, so the next band can be the same one, brought from another wavevector.", "The remaining notes are on the crystal's structure and ground state.", "The crystal's relaxation began in space group R-3m with 4 atoms in the primitive cell, and didn't keep that symmetry.", "The lowest calculated mixture of competing phases rests on the fitted energy of Mo, with which that metal's compounds are usually off by 0.1 eV for each of its atoms, and seldom by over 0.3. Alloys and other metal-rich compounds of Mo are left out in r²SCAN+U, and one of them might lower the mixture.", "A U works against bonds between atoms of Mo or W, and favours moments in their place: in our tests with r²SCAN, it removed the pairs of MoO₂'s measured structure, and took the real La₂Mo₂O₇ from 9 to 67 meV per atom above the hull. Here such atoms have moments and lie near enough to bond, so those moments, the structure and any gap may be false, and the crystal may seem more stable than it is."]}, "run_times": {"this_property": ["Our DFT code, r²SCAN+U single point with band energies, 6 runs (16 atoms, 1,568 k-points, spin-polarised): from 75 s (bands at 2 k-points) to 2.2 min (bands at 320 k-points) on 16 vCPUs (AMD EPYC), summing to 11 min.", "BoltzTraP2, band interpolation and Boltzmann transport (16 atoms, 8 bands, 587 irreducible k-points): 7 s on 4 vCPUs (Intel Xeon).", "Together these used 3.0 vCPU-hours."]}}